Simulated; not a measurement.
{"property": "how strain changes a hop's barrier", "host": "monoclinic ZrO2", "formula": "ZrO2", "defect": "N on a site of O paired with a vacancy of O", "symbol": "N_O–v_O", "method": "Plane-wave PAW DFT, in a supercell of 144 sites with one k-point away from Γ, Gaussian smearing of 0.01 eV and no symmetry, at 0 K and without vibrations, dispersion or spin–orbit coupling. The starts are the lowest form and the highest saddle of the lowest path for long-range travel that a search with elastic bands had found in r²SCAN, without strain and with an older build. That path keeps the vacancy within 4.3 Å of the guest. r²SCAN relaxed the atoms to 0.005 eV/Å without strain, and to 0.01 at each strain of the series. The saddle, to twice those forces, came from a minimum-mode search that tested its curvature and order once but not its ends, and was mostly followed by relaxations across that mode and our own Newton steps along it. HSE06 and PBEsol each moved the atoms again, without strain. Each method has its own lattice and elastic constants, and its cutoff's middle is 570 eV in r²SCAN, 510 eV in HSE06 and 510 eV in PBEsol. Each relaxed cell was searched for lower electronic states. A strained one starts from the unstrained structure and magnetic order, so another form may come lower under strain. Dipoles come from the stress less the perfect supercell's, averaged over the defect's own symmetry. Charged formation energies have Kumagai and Oba's correction, with r²SCAN's static permittivity and its slope in the strain. Their dipoles take the band edge's own slope, in place of the program's estimated offset. A barrier is a plain difference of energies.", "known_error": "This kind missed its check against measurements. The main methods missed five measured migration volumes, all small, by 93% of their mean size on average. Only one was in a host with a gap, germanium, where r²SCAN has the right sign but over twice the size. No saddle's anisotropy was checked. A migration volume can depend on the supercell's size, mostly in oxides and Ge. In r²SCAN a larger supercell changed 13 of 77 migration volumes by over 10% and 0.5 Å³, with a median of 19% among those. Ten of them were among the 32 in oxides, and two among the five in Ge.", "definitions": "Strain and stress are positive in tension. The conventional cell's a lies along x and its b in the plane of x and y, and tensors are listed as xx, yy, zz, yz, xz and xy. The elastic dipole is minus the formation energy's slope in the strain, with the atoms' chemical potentials fixed. The relaxation volume is that energy's slope in the pressure, where 1 Å³ is 6.24 meV/GPa. It's the crystal's change of volume at a fixed number of sites. An atom's listed neighbours are only its nearest, and may leave out bonds that are over about a tenth longer. So these volumes and the series leave out the new site that a vacancy's atom may take elsewhere, which its formation volume and enthalpy would include. A charged defect's values depend on where its electrons go, and have the Fermi level tied to the valence band's top unless they name the conduction band. Where a strain splits either edge, dipoles and slopes take its mean. The barrier is the saddle's energy over the lowest form's, which needn't lie beside it, and leaves out the defect's formation. The migration dipole is the saddle's less the mean over the lowest form's orientations, and a positive migration volume means that pressure raises the barrier. Under biaxial strain the crystal is a film on the named plane with a free face, and under uniaxial stress a bar along the named direction with free sides, both by linear elasticity.", "notes": ["Another saddle on the path lay within 0.15 eV of this one, and could become the highest under strain.", "Another form lay within 0.15 eV of the lowest, and could fall below it under strain.", "Another path's top lay within 0.15 eV of this saddle, and could come lower under strain.", "This charge needn't be the stable one at a given Fermi level.", "Without strain, one such path runs only along one line, or any equivalent one, and the search found none as low that spreads further."], "host_crystal": {"space_group": "P2_1/c", "a_b_c_Å": {"r²SCAN": [5.153, 5.225, 5.33], "HSE06": [5.15, 5.197, 5.323], "PBEsol": [5.128, 5.211, 5.296]}, "β_in_r²SCAN_degrees": 99.4, "volume_per_atom_Å3": {"r²SCAN": 11.8, "HSE06": 11.71, "PBEsol": 11.63}, "bulk_modulus_GPa": {"r²SCAN": 176, "HSE06": 203, "PBEsol": 170}, "elastic_constants_in_r²SCAN_GPa": {"C11": 320, "C12": 175, "C13": 88, "C15": 48, "C22": 399, "C23": 166, "C25": -6, "C33": 248, "C35": 9, "C44": 86, "C46": -10, "C55": 89, "C66": 130}, "band_gap_eV": {"r²SCAN": 4.15, "HSE06": 5.3, "PBEsol": 3.59}, "gap_under_pressure_meV_per_GPa": {"r²SCAN": 0.8, "HSE06": -3.6, "PBEsol": 6.0}}, "lowest_form": {"charge": -1, "net_spin_μB": 0, "structure_in_r²SCAN": {"point_group_within_0.1_Å": "1", "in_words": "One N has 4 Zr at 2.10 to 2.23 Å, and lies on a site of O, which in the perfect crystal has 4 neighbours at a mean 2.21 Å. A site of O, which in the perfect crystal has 4 neighbours at a mean 2.21 Å, is empty, with 4 Zr at 2.15 to 2.27 Å from its middle.", "nearest_atoms_Å": ["N 0.23 1.23 0.09", "Zr 0.91 -0.15 1.51", "Zr -0.85 0.28 -1.50", "Zr -1.29 2.39 1.09", "Zr 1.35 -2.34 -1.08", "Zr 1.32 2.80 -1.05", "Zr -1.32 -2.80 1.13"]}, "Bader_charges_and_volumes_in_r²SCAN": "N -1.74 e and 14.2 Å³; the perfect host's O -1.34 e and 12.7 Å³; the perfect host's Zr +2.69 e and 10.0 Å³", "elastic_dipole_eV": {"r²SCAN": [5.7, -0.2, -0.5, -0.5, 0.2, 0.1], "HSE06": [5.2, -0.1, -1.7, -0.5, 0.2, 0.1], "PBEsol": [5.5, -0.6, 0.0, -0.4, 0.2, 0.0]}, "relaxation_volume_Å3": {"r²SCAN": 1.9, "HSE06": 1.0, "PBEsol": 2.2}, "relaxation_volume_with_the_Fermi_level_at_the_conduction_band_Å3": {"r²SCAN": 1.8, "HSE06": 1.5, "PBEsol": 1.2}}, "saddle": {"charge": -1, "net_spin_μB": 0, "structure_in_r²SCAN": {"point_group_within_0.1_Å": "1", "in_words": "One N has 3 Zr at 2.01 to 2.06 Å, and lies on a site of O, which in the perfect crystal has 3 neighbours at a mean 2.09 Å. One O lies between the sites, with 1 Zr at 1.93 Å and 1 Zr at 2.20 Å. A site of O, which in the perfect crystal has 3 neighbours at a mean 2.09 Å, is empty, with 2 Zr at 1.83 to 1.96 Å and 1 Zr at 2.24 Å from its middle. A site of O, which in the perfect crystal has 3 neighbours at a mean 2.09 Å, is empty, with 3 Zr at 2.16 to 2.28 Å from its middle.", "nearest_atoms_Å": ["N -0.47 -1.72 1.52", "O -0.08 0.71 -0.28", "Zr -1.02 2.70 -0.41", "Zr 1.75 0.42 -0.79", "Zr -1.55 -0.16 2.17", "Zr 1.27 -2.72 1.78", "Zr -1.24 -2.40 -0.27", "Zr 1.36 2.49 1.85", "Zr -0.78 -0.06 -3.12"]}, "Bader_charges_and_volumes_in_r²SCAN": "N -1.62 e and 14.5 Å³; O -1.38 e and 14.7 Å³", "elastic_dipole_eV": {"r²SCAN": [4.5, -1.7, -3.4, -0.3, 3.0, 2.6], "HSE06": [4.0, -0.6, -4.9, -0.3, 3.2, 2.8], "PBEsol": [4.0, -3.7, -3.8, -0.5, 2.9, 2.6]}, "relaxation_volume_Å3": {"r²SCAN": -0.7, "HSE06": -1.1, "PBEsol": -1.2}, "relaxation_volume_with_the_Fermi_level_at_the_conduction_band_Å3": {"r²SCAN": -0.9, "HSE06": -0.5, "PBEsol": -2.2}}, "hop": {"largest_moves_between_its_ends": "O by (-0.5, -2.5, -1.0) Å", "barrier_eV": {"r²SCAN": 2.71, "HSE06": 2.94, "PBEsol": 2.45}, "migration_dipole_eV": {"r²SCAN": [-1.1, -1.5, -2.9, -0.3, 2.8, 2.6], "HSE06": [-1.1, -0.4, -3.2, -0.3, 3.0, 2.8], "PBEsol": [-1.4, -3.0, -3.7, -0.5, 2.7, 2.6]}, "migration_volume_Å3": {"r²SCAN": -2.7, "HSE06": -2.0, "PBEsol": -3.4}, "slopes_of_the_barrier": {"meV_per_%_of_biaxial_strain": {"(0 0 1)": {"r²SCAN": 7, "HSE06": -2, "PBEsol": 17}}, "meV_per_%_of_strain_under_uniaxial_stress": {"[1 0 0]": {"r²SCAN": 19, "HSE06": 20, "PBEsol": 15}}}, "classical_rates_with_an_assumed_prefactor_of_1e13_per_s": {"at_400_°C": {"log10_of_hops_per_s": {"r²SCAN": -7.3, "HSE06": -9.0, "PBEsol": -5.4}, "factor_at_1_GPa_of_pressure": {"r²SCAN": 1.3, "HSE06": 1.2, "PBEsol": 1.4}, "range_of_the_methods_in_decades": 3.7}}}, "agreement_of_the_methods": "Each of the defect's volumes and slopes has 3 methods. Of the 7 that aren't close to zero, they differ on the sign of 1 (the biaxial slope for the barrier on (0 0 1)), and their range is a median 40% of the largest size.", "series_in_r²SCAN": {"hydrostatic_pressure": {"volume_change_%": [-1.5, 0.0, 1.5], "pressure_GPa": [2.44, 0.0, -2.84], "lowest_form": {"mean_distance_from_N_to_its_4_nearest_Zr_Å": [2.144, 2.154, 2.166], "mean_distance_from_an_empty_site_of_O_to_its_neighbours_Å": [2.193, 2.208, 2.224]}, "saddle": {"mean_distance_from_N_to_its_3_nearest_Zr_Å": [2.032, 2.032, 2.033], "mean_distance_from_an_empty_site_of_O_to_its_neighbours_less_any_that_has_left_its_site_Å": [2.108, 2.111, 2.116]}, "barrier_eV": [2.676, 2.706, 2.754]}, "biaxial_strain_on_(0 0 1)": {"strain_%": [-2.0, -1.0, 0.0, 1.0, 2.0], "stress_GPa": [-7.99, -4.03, 0.0, 3.92, 7.67], "volume_change_per_unit_strain": 0.99, "lowest_form": {"mean_distance_from_N_to_its_4_nearest_Zr_Å": [2.145, 2.149, 2.154, 2.159, 2.164], "mean_distance_from_an_empty_site_of_O_to_its_neighbours_Å": [2.189, 2.198, 2.208, 2.218, 2.229]}, "saddle": {"mean_distance_from_N_to_its_3_nearest_Zr_Å": [2.018, 2.025, 2.032, 2.038, 2.045], "mean_distance_from_an_empty_site_of_O_to_its_neighbours_less_any_that_has_left_its_site_Å": [2.088, 2.098, 2.111, 2.125, 2.139]}, "barrier_eV": [2.702, 2.697, 2.706, 2.707, 2.697]}, "uniaxial_stress_along_[1 0 0]": {"strain_%": [-1.0, 0.0, 1.0], "stress_GPa": [-2.08, 0.0, 2.22], "volume_change_per_unit_strain": 0.52, "lowest_form": {"mean_distance_from_N_to_its_4_nearest_Zr_Å": [2.152, 2.154, 2.157], "mean_distance_from_an_empty_site_of_O_to_its_neighbours_Å": [2.204, 2.208, 2.212]}, "saddle": {"mean_distance_from_N_to_its_3_nearest_Zr_Å": [2.033, 2.032, 2.031], "mean_distance_from_an_empty_site_of_O_to_its_neighbours_less_any_that_has_left_its_site_Å": [2.113, 2.111, 2.109]}, "barrier_eV": [2.688, 2.706, 2.726]}}, "run_times": ["r²SCAN relaxation and search for lower states of the perfect supercell, in the DFT code (144 atoms): 147 s on 8 vCPUs (AMD EPYC).", "r²SCAN relaxation and search for lower states, in the DFT code (143 atoms): 502 s on 8 vCPUs (AMD EPYC).", "r²SCAN relaxations and searches for lower states under strain of the perfect supercell, in the DFT code, 3 runs (144 atoms): 333 to 593 s each on 8 vCPUs (AMD EPYC).", "r²SCAN relaxations and searches for lower states under strain, in the DFT code (143 atoms): 11,252 s on 8 vCPUs (Intel Xeon).", "r²SCAN saddle search and search for lower states, in the DFT code (143 atoms): 1,410 s on 8 vCPUs (Intel Xeon).", "r²SCAN saddle searches and searches for lower states under strain, in the DFT code (143 atoms): 14,204 s on 8 vCPUs (Intel Xeon).", "HSE06 relaxation and search for lower states of the perfect supercell, in the DFT code (144 atoms): 37 s on one H200.", "HSE06 relaxation and search for lower states, in the DFT code (143 atoms): 961 s on 16 vCPUs (AMD EPYC).", "HSE06 saddle search and search for lower states, in the DFT code (143 atoms): 3,414 s on 16 vCPUs (AMD EPYC 9755).", "PBEsol relaxation and search for lower states of the perfect supercell, in the DFT code (144 atoms): 89 s on 8 vCPUs (AMD EPYC).", "PBEsol relaxation and search for lower states, in the DFT code (143 atoms): 118 s on 8 vCPUs (Intel Xeon).", "PBEsol saddle search and search for lower states, in the DFT code (143 atoms): 246 s on 8 vCPUs (Intel Xeon)."]}